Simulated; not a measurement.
{"series": "infrared bands: on several surfaces: first SiMe₂(NMe₂)₂ binds at X–H and loses NMe₂ as HNMe₂; and in this step the grafted group loses NMe₂ as HNMe₂ to another X–H", "what_changes": "the surface", "about": "These values are gathered from the members' own records, and the series may have further members that aren't given here. A pair of members is compared in the methods that have both. The methods disagree on it if two put it in opposite orders, each by more than any stated margin, and it's otherwise too close to tell if one is within that margin. Signs are counted likewise. A percentage is null where the mean size is within the margin. Agreement between methods doesn't show that they're right.", "quantities": [{"quantity": "the harmonic wavenumber of the mean C–H stretch of CH₃ on M, after the step, in cm⁻¹", "methods_and_checks": ["Plane-wave PAW DFT on slabs in VASP 6.6.1, with each method's force constants at its own minimum, for the atoms around the named group alone. In the quantity's name, M stands for an added group's central atom, A for one of the face's own atoms other than C, N, O or a chalcogen, and Hal for a halogen. A mean is over r²SCAN+rVV10's modes of that motion, by our code's assignment, whatever their phase or intensity, so neither it nor a highest mode need be where a member's band peaks. The other methods' modes are matched to those. Anharmonicity, which these values lack, lowers a stretch of H by about 4%, or more if it's hydrogen-bonded. Against 27 measured bands of groups on oxides and nitrides, mostly as powders or films, r²SCAN+rVV10's wavenumbers (with anharmonicity for stretches of H, and otherwise harmonic) are a median 1.5% off, or 27 cm⁻¹, with 11 too high. 25 are within 6%, and the worst is 9% off. Of 24 differences of 20 cm⁻¹ or more between like bands, 19 have the right sign, and their median error is 60%. 2 more measured bands couldn't be matched with a calculated one. 1 hadn't finished, and couldn't turn the verdict. That missed our marks, which were a median of 2.5%, nine in ten within 6%, four signs in five, and differences to 50%."], "members": [{"member": "amorphous InGaZnO₄ with 6.9 OH per nm²", "note": "Here it's the mean C–H stretch of CH₃ on Si.", "r²SCAN+rVV10": 3059.0, "rev-vdW-DF2": 2976.0, "PBEsol": 2999.0}, {"member": "amorphous SiO₂ with 4.1 OH per nm²", "note": "Here it's the mean C–H stretch of CH₃ on Si.", "r²SCAN+rVV10": 3083.0, "rev-vdW-DF2": 3001.0, "PBEsol": 3020.0}, {"member": "hydroxylated α-Al₂O₃(0001), with 15.3 bridging OH per nm²", "note": "Here it's the mean C–H stretch of CH₃ on Si.", "r²SCAN+rVV10": 3069.0, "rev-vdW-DF2": 2989.0, "PBEsol": 3013.0}], "agreement": {"margin": 10.0, "all methods": {"on_each_member's_sign": {"agree": 3, "disagree": 0}, "on_each_pair's_order": {"agree": 1, "disagree": 0, "too_close_to_tell": 2}}, "rev-vdW-DF2 against r²SCAN+rVV10": {"on_each_member's_sign": {"agree": 3, "disagree": 0}, "on_each_pair's_order": {"agree": 2, "disagree": 0, "too_close_to_tell": 1}, "mean_difference": -81.7, "mean_absolute_difference_as_percent_of_the_mean_size": 2.7, "mean_absolute_difference_in_changes_between_members_as_percent_of_their_mean_size": 12.5}, "PBEsol against r²SCAN+rVV10": {"on_each_member's_sign": {"agree": 3, "disagree": 0}, "on_each_pair's_order": {"agree": 1, "disagree": 0, "too_close_to_tell": 2}, "mean_difference": -59.7, "mean_absolute_difference_as_percent_of_the_mean_size": 1.9, "mean_absolute_difference_in_changes_between_members_as_percent_of_their_mean_size": 29.2}}}, {"quantity": "the harmonic wavenumber of the mean umbrella of CH₃ on M, after the step, in cm⁻¹", "methods_and_checks": ["Plane-wave PAW DFT on slabs in VASP 6.6.1, with each method's force constants at its own minimum, for the atoms around the named group alone. In the quantity's name, M stands for an added group's central atom, A for one of the face's own atoms other than C, N, O or a chalcogen, and Hal for a halogen. A mean is over r²SCAN+rVV10's modes of that motion, by our code's assignment, whatever their phase or intensity, so neither it nor a highest mode need be where a member's band peaks. The other methods' modes are matched to those. Anharmonicity, which these values lack, lowers a stretch of H by about 4%, or more if it's hydrogen-bonded. Against 27 measured bands of groups on oxides and nitrides, mostly as powders or films, r²SCAN+rVV10's wavenumbers (with anharmonicity for stretches of H, and otherwise harmonic) are a median 1.5% off, or 27 cm⁻¹, with 11 too high. 25 are within 6%, and the worst is 9% off. Of 24 differences of 20 cm⁻¹ or more between like bands, 19 have the right sign, and their median error is 60%. 2 more measured bands couldn't be matched with a calculated one. 1 hadn't finished, and couldn't turn the verdict. That missed our marks, which were a median of 2.5%, nine in ten within 6%, four signs in five, and differences to 50%."], "members": [{"member": "amorphous InGaZnO₄ with 6.9 OH per nm²", "note": "Here it's the mean umbrella of CH₃ on Si.", "r²SCAN+rVV10": 1253.0, "rev-vdW-DF2": 1224.0, "PBEsol": 1194.0}, {"member": "amorphous SiO₂ with 4.1 OH per nm²", "note": "Here it's the mean umbrella of CH₃ on Si.", "r²SCAN+rVV10": 1280.0, "rev-vdW-DF2": 1250.0, "PBEsol": 1219.0}, {"member": "hydroxylated α-Al₂O₃(0001), with 15.3 bridging OH per nm²", "note": "Here it's the mean umbrella of CH₃ on Si.", "r²SCAN+rVV10": 1262.0, "rev-vdW-DF2": 1231.0, "PBEsol": 1200.0}], "agreement": {"margin": 10.0, "all methods": {"on_each_member's_sign": {"agree": 3, "disagree": 0}, "on_each_pair's_order": {"agree": 2, "disagree": 0, "too_close_to_tell": 1}}, "rev-vdW-DF2 against r²SCAN+rVV10": {"on_each_member's_sign": {"agree": 3, "disagree": 0}, "on_each_pair's_order": {"agree": 2, "disagree": 0, "too_close_to_tell": 1}, "mean_difference": -30.0, "mean_absolute_difference_as_percent_of_the_mean_size": 2.4, "mean_absolute_difference_in_changes_between_members_as_percent_of_their_mean_size": 7.4}, "PBEsol against r²SCAN+rVV10": {"on_each_member's_sign": {"agree": 3, "disagree": 0}, "on_each_pair's_order": {"agree": 2, "disagree": 0, "too_close_to_tell": 1}, "mean_difference": -60.7, "mean_absolute_difference_as_percent_of_the_mean_size": 4.8, "mean_absolute_difference_in_changes_between_members_as_percent_of_their_mean_size": 11.1}}}, {"quantity": "the harmonic wavenumber of the highest heavy-atom stretch of O on A and M, after the step, in cm⁻¹", "methods_and_checks": ["Plane-wave PAW DFT on slabs in VASP 6.6.1, with each method's force constants at its own minimum, for the atoms around the named group alone. In the quantity's name, M stands for an added group's central atom, A for one of the face's own atoms other than C, N, O or a chalcogen, and Hal for a halogen. A mean is over r²SCAN+rVV10's modes of that motion, by our code's assignment, whatever their phase or intensity, so neither it nor a highest mode need be where a member's band peaks. The other methods' modes are matched to those. Anharmonicity, which these values lack, lowers a stretch of H by about 4%, or more if it's hydrogen-bonded. Against 27 measured bands of groups on oxides and nitrides, mostly as powders or films, r²SCAN+rVV10's wavenumbers (with anharmonicity for stretches of H, and otherwise harmonic) are a median 1.5% off, or 27 cm⁻¹, with 11 too high. 25 are within 6%, and the worst is 9% off. Of 24 differences of 20 cm⁻¹ or more between like bands, 19 have the right sign, and their median error is 60%. 2 more measured bands couldn't be matched with a calculated one. 1 hadn't finished, and couldn't turn the verdict. That missed our marks, which were a median of 2.5%, nine in ten within 6%, four signs in five, and differences to 50%."], "members": [{"member": "amorphous InGaZnO₄ with 6.9 OH per nm²", "note": "Here it's the highest heavy-atom stretch of O on Ga and Si.", "r²SCAN+rVV10": 963.0, "rev-vdW-DF2": 919.0, "PBEsol": 935.0}, {"member": "amorphous SiO₂ with 4.1 OH per nm²", "note": "Here it's the highest heavy-atom stretch of O on two Si.", "r²SCAN+rVV10": 1048.0, "rev-vdW-DF2": 1007.0, "PBEsol": 1020.0}], "agreement": {"margin": 10.0, "all methods": {"on_each_member's_sign": {"agree": 2, "disagree": 0}, "on_each_pair's_order": {"agree": 1, "disagree": 0}}, "rev-vdW-DF2 against r²SCAN+rVV10": {"on_each_member's_sign": {"agree": 2, "disagree": 0}, "on_each_pair's_order": {"agree": 1, "disagree": 0}, "mean_difference": -42.5, "mean_absolute_difference_as_percent_of_the_mean_size": 4.2, "mean_absolute_difference_in_changes_between_members_as_percent_of_their_mean_size": 3.5}, "PBEsol against r²SCAN+rVV10": {"on_each_member's_sign": {"agree": 2, "disagree": 0}, "on_each_pair's_order": {"agree": 1, "disagree": 0}, "mean_difference": -28.0, "mean_absolute_difference_as_percent_of_the_mean_size": 2.8, "mean_absolute_difference_in_changes_between_members_as_percent_of_their_mean_size": 0.0}}}]}